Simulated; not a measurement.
{"formula": "NaPO3", "space_group": "P-1", "property": "point defect", "of": {"defect": "O vacancy", "site": ["O", "2i", 0.1271, 0.7334, 0.5099]}, "method": {"name": "DD-RSH-CAM supercell at one k-point, with the atoms held where r²SCAN left them after a search in PBEsol, and corrected for its size", "program": "VASP 6.6.1, with our DFT code for the band gap and the permittivities, and pydefect 0.10.1 for the correction", "known_error": "Seven anion vacancies' levels were 0.2 eV from measured ones on average."}, "notes": ["Only the nearest neighbours are listed, so longer bonds may be left out.", "In our tests on nine oxides of Zn, Cd or main-group metals, DD-RSH-CAM's gap was always wider than the measured one, by 0.7 eV on average. So this gap may be too wide, and levels may lie nearer one edge or both than is given.", "The remaining notes are on the crystal's structure and ground state.", "The gap in r²SCAN is typically 20 to 30% too narrow, by our tests."], "caution": "Some of these results are doubtful; see the notes after them.", "structure": {"cell": {"a": 7.017, "b": 7.066, "c": 7.832, "alpha": 93.61, "beta": 103.12, "gamma": 90.01}, "sites": [["Na", "2i", 0.0551, 0.2516, 0.2799], ["Na", "2i", 0.256, 0.4769, 0.0148], ["Na", "2i", 0.4215, 0.7434, 0.7017], ["P", "2i", 0.0405, 0.7369, 0.3187], ["P", "2i", 0.2806, 0.9461, 0.1162], ["P", "2i", 0.3792, 0.2644, 0.6784], ["O", "2i", 0.0431, 0.5623, 0.2016], ["O", "2i", 0.1271, 0.7334, 0.5099], ["O", "2i", 0.132, 0.9133, 0.2424], ["O", "2i", 0.1772, 0.1839, 0.7105], ["O", "2i", 0.2424, 0.8062, 0.962], ["O", "2i", 0.2755, 0.1541, 0.0956], ["O", "2i", 0.3658, 0.2694, 0.4873], ["O", "2i", 0.4415, 0.4381, 0.7968], ["O", "2i", 0.4893, 0.9124, 0.247]], "relaxed_in": "r²SCAN", "starting_structure": "a calculated one from the Materials Project"}, "values": {"host_band_gap_eV": 10.43, "stable_charges": [2, 0], "further_charges_may_be_stable": true, "transition_levels": [{"charges": "+2/0", "above_valence_band_eV": 5.0, "below_conduction_band_eV": 5.43}]}, "ground_state": {"method": "r²SCAN", "program": "our DFT code", "energy_above_hull_meV_per_atom": 0, "magnetic_order": "none"}, "notes_on_the_results": {"notes": ["Charges from +2 to 0 were calculated, in a supercell of 90 atoms whose images lie 10.0 Å apart. There, at one mean-value k-point, away from Γ, VASP relaxed eight defect structures with PBEsol, and then, with r²SCAN, the best at each charge that the defect held. A relaxation stops, often at its first step in the second functional, once it is predicted to gain under 4 meV more in the first or 8 meV in the second, and that gain is counted. One that runs out of steps may have up to 50 meV left. The size correction (after Kumagai and Oba) uses a static permittivity of 4.6 to 5.8 by axis. Of three sites it is on the one that is lowest at a charge of +2, by 0.12 and 1.86 eV in PBEsol. Its other charges were started only there, and on another site its levels may differ. Of the nine sites that O has, only three were calculated.", "VASP then ran DD-RSH-CAM on three of the defect's structures and on the perfect cell, with the atoms held. Those are the states that were stable in r²SCAN or might become so, and the hybrid hasn't tested any other charge. The valence-band top is the perfect cell's highest level, moved by r²SCAN's step from its k-point to the true top, and the gap of 10.4 eV is DD-RSH-CAM's by our DFT code. DD-RSH-CAM's share of exact exchange falls from 100% at short range to 44% at long range, which is the inverse of the crystal's electronic permittivity, and is half way between at 0.3 Å.", "As the Fermi level rises through the gap, the defect's charge goes from +2 to 0. (+2/0) lies 5.00 eV above the valence-band top and 5.43 eV below the conduction-band bottom. It takes more than one electron at once (negative U), and there the charge +1 lies 0.88 eV higher. No negative state was found to be stable in the gap.", "Counting from the valence-band top, the study from r²SCAN's energies, in HSE06's gap of 7.2 eV, has (+2/0) at 2.62 eV. That puts (+2/0) 4.58 eV below HSE06's conduction-band bottom.", "At a charge of +2, one P atom nearby moves 1.4 Å away from the site, and then has 4 O at 1.46 to 1.65 Å. At a charge of 0, its nearest P (at first 1.48 Å away) moves about 0.15 Å inwards.", "At a charge of 0, DD-RSH-CAM leaves a force of 1.8 eV/Å, net of any in the perfect cell, on an atom, so that state might gain up to some tenths of an eV by relaxing.", "No run was made at a negative charge, since the search stops where PBEsol shows no level of the defect's own for more electrons, so such a state isn't ruled out."]}, "run_times": {"this_property": ["Our DFT code, r²SCAN DFPT permittivity and Born charges with their ground state (30 atoms, 24 k-points, further k-points of its own for the field's response): 19 s on 16 vCPUs (AMD EPYC).", "Our DFT code, RPA@r²SCAN dielectric matrix at one q-point with its ground state (30 atoms, 2 k-points, 1,574 empty bands, 150 eV screening cutoff): 51 s on 16 vCPUs (AMD EPYC).", "Our DFT code, DD-RSH-CAM single point (30 atoms, 18 k-points): 85 s on 16 vCPUs (AMD EPYC).", "Our DFT code, DD-RSH-CAM's screened stand-in single point with band energies (30 atoms, 18 k-points, bands at 1 k-point): 1.7 min on 16 vCPUs (AMD EPYC).", "Our DFT code, r²SCAN single point (30 atoms, 24 k-points): 26 s on 4 vCPUs (Intel Xeon Platinum 8259CL).", "Our DFT code, HSE06 single point with band energies (30 atoms, 18 k-points, bands at 1 k-point): 1.8 min on 16 vCPUs (AMD EPYC).", "Our DFT code, r²SCAN single point with band energies (30 atoms, 48 k-points, bands at 4 k-points): 10 s on 16 vCPUs (AMD EPYC).", "Our DFT code, r²SCAN DFPT Γ-point phonons, permittivity and Born charges with their ground state (30 atoms, 24 k-points, further k-points of its own for the field's response): 53 s on 16 vCPUs (AMD EPYC).", "pydefect, finite-size charge corrections, 10 runs: 2 to 3 s each on 4 vCPUs (AMD EPYC), summing to 27 s.", "Its runs, timed or not, include those on the perfect crystal, and the semilocal search for the defect's structures."]}}